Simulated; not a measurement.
{"formula": "C11H13N2O2PS", "space_group": "P-1", "property": "spin–orbit splittings at the band edges", "method": {"name": "r²SCAN with spin–orbit coupling", "program": "dft", "known_error": "In our tests on 11 semiconductors with no atom heavier than tellurium, r²SCAN's split-off energies were typically 5% under the measured ones (in Carrier and Wei, arXiv:cond-mat/0403409), while its gaps are usually too narrow, and its spin splittings have had only one test against measurement (Sakano et al., arXiv:1205.3005)."}, "notes": ["The bands, and so the gap, were made self-consistent with spin–orbit coupling, with no atom moved.", "The crystal has an inversion, which with time reversal keeps every level twofold, so no band's spins are split.", "Coordinates of k are in the reciprocal axes of the conventional cell.", "The remaining notes are on the crystal's structure and ground state.", "In a crystal of molecules, the gap in r²SCAN+rVV10 was typically 35 to 45% narrower than by G₀W₀ in our tests."], "structure": {"cell": {"a": 6.813, "b": 9.796, "c": 10.185, "alpha": 61.21, "beta": 77.49, "gamma": 83.14}, "sites": [["C", "2i", 0.1048, 0.254, 0.059], ["C", "2i", 0.1094, 0.1044, 0.1824], ["C", "2i", 0.1123, 0.657, 0.601], ["C", "2i", 0.2045, 1.0008, 0.8309], ["C", "2i", 0.2073, 0.9304, 0.4411], ["C", "2i", 0.2241, 0.0751, 0.2935], ["C", "2i", 0.2198, 0.3702, 0.0436], ["C", "2i", 0.3102, 0.1417, 0.693], ["C", "2i", 0.3154, 0.5745, 0.6167], ["C", "2i", 0.343, 0.1933, 0.2726], ["C", "2i", 0.3429, 0.3396, 0.1482], ["H", "2i", 0.0003, 0.5828, 0.6061], ["H", "2i", 0.0118, 0.2774, 0.976], ["H", "2i", 0.0576, 0.6888, 0.6915], ["H", "2i", 0.2045, 1.0021, 0.9376], ["H", "2i", 0.2137, 0.4862, 0.9485], ["H", "2i", 0.2735, 0.8921, 0.8371], ["H", "2i", 0.3022, 0.4652, 0.7228], ["H", "2i", 0.3614, 0.1178, 0.597], ["H", "2i", 0.3681, 0.5464, 0.5236], ["H", "2i", 0.4264, 0.646, 0.6166], ["H", "2i", 0.4313, 0.184, 0.7177], ["H", "2i", 0.4339, 0.167, 0.3573], ["H", "2i", 0.4328, 0.431, 0.1348], ["P", "2i", 0.0615, 0.7981, 0.3051], ["O", "2i", 0.1584, 0.2674, 0.6519], ["O", "2i", 0.2675, 0.9225, 0.5499], ["N", "2i", 0.001, 0.9843, 0.1987], ["N", "2i", 0.1177, 0.8032, 0.4557], ["S", "2i", 0.2601, 0.6911, 0.2205]], "relaxed_in": "r²SCAN+rVV10", "starting_structure": "a measured one from the Crystallography Open Database"}, "values": {"r²SCAN_gap_without_the_coupling_eV": 3.24, "r²SCAN_gap_with_the_coupling_eV": 3.24, "valence_top_at": "zone-boundary point k = (0.5, 0, 0)", "conduction_bottom_at": "near k = (0.46, −0.1, 0.5)", "valence_spin_splitting_meV": 0, "valence_spin_splitting_coefficient_α_eV_Å": 0, "conduction_spin_splitting_meV": 0, "conduction_spin_splitting_coefficient_α_eV_Å": 0}, "ground_state": {"method": "r²SCAN+rVV10", "program": "dft", "energy_above_hull_meV_per_atom": 201, "magnetic_order": "none"}, "notes_on_the_results": {"notes": ["Without the coupling, neither edge is a threefold level that lies clear of the other bands, so no split-off energy is given.", "The remaining notes are on the crystal's structure and ground state.", "Its volume ends 7% smaller than in the measured structure from which it began. The calculation leaves out thermal and zero-point expansion."]}, "run_times": {"this_property": ["r²SCAN single point, 2 runs (60 atoms): 12 s (24 k-points) and 18 s (80 k-points) on 16 vCPUs.", "r²SCAN single point with band energies, 3 runs (60 atoms, 24 k-points): from 7 s (bands at 15 k-points) to 17 s (bands at 77 k-points) on 16 vCPUs (AMD EPYC), summing to 38 s.", "r²SCAN+SOC single point with band energies (60 atoms, 24 k-points, with a search for the band edges over many further k-points): 22 s on 16 vCPUs (AMD EPYC).", "Together these used 24 vCPU-minutes."]}}